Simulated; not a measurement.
{"formula": "SrNi2(AsO4)2·2H2O", "space_group": "C2/m", "property": "band gap", "method": {"name": "HSE06, without phonons or spin–orbit coupling", "program": "dft", "known_error": "In our tests on 44 magnetic insulators of 3d metals, HSE06 missed the measured gap, mostly an edge of absorption, by 0.7 eV on average, and was usually too wide."}, "notes": ["Whether the gap is direct is judged in the zone of the magnetic cell, which is twice as large as the crystal's primitive cell and folds its bands.", "Excitations within a partly filled d shell can absorb light far below this gap.", "The remaining notes are on the crystal's structure and ground state.", "r²SCAN+U can choose the wrong magnetic order, or give one to a crystal that really has none."], "structure": {"cell": {"a": 9.218, "b": 6.164, "c": 7.544, "beta": 114.37}, "sites": [["Sr", "2a", 0, 0, 0], ["Ni", "4f", 0.25, 0.25, 0.5], ["H", "4i", 0.0779, 0, 0.6312], ["H", "4i", 0.2502, 0, 0.7855], ["As", "4i", 0.416, 0, 0.2248], ["O", "4i", 0.1848, 0, 0.6363], ["O", "4i", 0.2832, 0, 0.9928], ["O", "4i", 0.2992, 0, 0.3525], ["O", "8j", 0.029, 0.2721, 0.2738]], "relaxed_in": "r²SCAN+U (U = 2.4 eV on Ni)", "starting_structure": "a calculated one from the Open Quantum Materials Database"}, "values": {"band_gap_eV": 5.01, "gap_type": "direct", "least_direct_gap_eV": 5.01, "sizes_of_the_largest_moments_within_atomic_spheres_μB": {"Ni": 1.73}}, "ground_state": {"method": "r²SCAN+U", "program": "dft", "energy_above_hull_meV_per_atom": 0, "band_gap_eV": 3.86, "magnetic_order": "antiferromagnetic"}, "run_times": {"this_property": ["HSE06 single point with band energies (38 atoms, 18 k-points, bands at 7 k-points, spin-polarised): 67 s on 16 vCPUs (AMD EPYC)."]}}